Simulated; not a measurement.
{"formula": "Li2PbCuF8", "space_group": "Cmmm", "property": "band gap", "method": {"name": "HSE06, without phonons or spin–orbit coupling, but for the values that name the coupling", "program": "dft", "known_error": "In our tests on 44 magnetic insulators of 3d metals, HSE06 missed the measured gap, mostly an edge of absorption, by 0.7 eV on average, and was usually too wide."}, "notes": ["Whether the gap is direct is judged in the zone of the magnetic cell, which is twice as large as the crystal's primitive cell and folds its bands.", "Excitations within a partly filled d shell can absorb light far below this gap.", "That is with the moments along c, and is only an estimate, since a magnet's band edges may be other states in the two methods.", "The remaining notes are on the crystal's structure and ground state.", "r²SCAN can choose the wrong magnetic order, or give one to a crystal that really has none."], "structure": {"cell": {"a": 6.485, "b": 6.663, "c": 6.541}, "sites": [["Li", "4k", 0, 0, 0.2838], ["Pb", "2b", 0.5, 0, 0], ["Cu", "2c", 0.5, 0, 0.5], ["F", "4g", 0.1866, 0, 0], ["F", "4h", 0.2132, 0, 0.5], ["F", "8n", 0, 0.2974, 0.2462]], "relaxed_in": "r²SCAN", "starting_structure": "a calculated one from the Alexandria database"}, "values": {"band_gap_eV": 3.54, "gap_type": "indirect", "least_direct_gap_eV": 3.58, "band_gap_with_spin_orbit_eV": 3.56, "sizes_of_the_largest_moments_within_atomic_spheres_μB": {"Cu": 0.81}}, "ground_state": {"method": "r²SCAN", "program": "dft", "energy_above_hull_meV_per_atom": 52, "band_gap_eV": 1.2, "band_gap_with_spin_orbit_eV": 1.22, "magnetic_order": "antiferromagnetic"}, "notes_on_the_results": {"notes": ["The gap with spin–orbit coupling is HSE06's, plus the 0.02 eV that the coupling adds to the gap in r²SCAN on this structure.", "The remaining notes are on the crystal's structure and ground state.", "The crystal's relaxation began in space group C2/m with 12 atoms in the primitive cell, and ended within 0.03 Å of the higher symmetry of space group Cmmm."]}, "run_times": {"this_property": ["HSE06 single point with band energies (24 atoms, 30 k-points, bands at 6 k-points, spin-polarised): 53 s on 16 vCPUs (Intel Xeon)."]}}